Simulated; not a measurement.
{"property": "charge levels of a point defect", "host": "monoclinic ZrO₂", "formula": "ZrO2", "space_group": "P2_1/c", "defect": "C on a site of O", "symbol": "C_O", "method": "The defects' values and the gaps are calculated by DFT, and not measured. The main ones are the hybrid HSE06's, with PBE0's and r²SCAN's beside them where those were obtained. The program is the DFT code, a plane-wave PAW code, at 420 eV, with one mean-value k-point in each supercell. In every functional the cell is held at r²SCAN's lattice, and the host's sites and the distances between them are r²SCAN's. At each charge r²SCAN relaxed many starts in the small cell (sites, bonds made or broken, spins and random moves), and the best of those in the main cell. HSE06 then relaxed the best few at the charges that might be stable, with further starts where a carrier might settle on one atom. PBE0, whose gap is wider, relaxed HSE06's lowest states again. Charged cells have Kumagai and Oba's correction (Phys. Rev. B 89, 195205), by our own code, with the static permittivity. Band edges are the perfect crystal's in the same functional, a hybrid's from a coarse mesh plus r²SCAN's change to a fine one, and they aren't shifted to the measured gap. As a check of the size, r²SCAN's lowest structures were relaxed again in the large cell. There is no spin–orbit coupling, dispersion term or vibrational energy. Each run's spin is collinear and fixed. Open shells with no net spin were tried only on dangling bonds in a covalent crystal, or where some moments had turned over by themselves. Holes on separate anions were mostly tried only with parallel spins, so their net spin is undecided.", "known_error": "Against 60 measured levels of pairs, most of them in Si and none a deep one in an oxide, this method's HSE06 missed by 0.09 eV on average and by at most 0.42, so close levels or spins may be in the wrong order, and 14 of the 60 came out metastable or at or beyond a band's edge. Against 18 measured binding energies HSE06 missed by 0.21 eV on average and by at most 0.74, nearly always binding too strongly. Other functionals' values weren't checked against measurements. Levels in wide-gap oxides and nitrides are probably less sure, since they move with the share of exact exchange. The large cell moved about 95% of r²SCAN's levels and bindings by 0.09 eV or less, though it tends to move a layered host's further. Searching 61 defects again, with three times the random moves, found a lower state in HSE06 for 5 of them, by 0.2 to 0.5 eV, and at 7 of 183 stable charges.", "definitions": "Each charge has the lowest sites, shape and spin that were found for it, so a level may join states on unlike sites. Levels are thermodynamic. Stable charges, structures and unlabelled values are HSE06's. A level at or just beyond an edge is of a localised state, and may lie inside the real gap, above all where HSE06's is too narrow. Another functional's values are for the same charges, from its own valence band, and may lie outside its own gap. They're left out where no such state was obtained in it, or its lowest isn't counted. A state isn't counted if a carrier has over 30% of its weight spread on the far half of the atoms, so shallow, hydrogen-like levels are missing, and such a donor or acceptor shows as charged across the gap. Nor is one in which the host breaks down at an extreme charge, by joining its anions with more holes than the parts bring or by further atoms leaving their sites, though most that have a milder charge's shape do count, as do most pairs with v_O at +2. Such states weren't searched in full. A state's energy is its cell's less the perfect cell's, with its electrons exchanged at the valence band's top and no reservoir for its atoms. Its nearest atoms are in Å from its middle. An atom's moment is the spin in its share of the cell, which can be a neighbour's dangling bond's. A small v is a vacancy.", "notes_with_values_in_HSE06_unless_they_name_another_method": ["Some of these results are doubtful; see the notes after them."], "band_gap_eV": {"HSE06": 5.21, "PBE0": 5.97, "r2SCAN": 4.16}, "stable_charges_in_HSE06": [6, 4, 3, -2], "charge_transition_levels": [{"transition": "(+6/+4)", "above_valence_band_eV": {"HSE06": 2.47, "PBE0": 2.84, "r2SCAN": 1.6, "r2SCAN_in_the_large_cell": 1.63}, "below_conduction_band_in_HSE06_eV": 2.73}, {"transition": "(+4/+3)", "above_valence_band_eV": {"HSE06": 2.59, "PBE0": 2.96, "r2SCAN": 1.79, "r2SCAN_in_the_large_cell": 1.76}, "below_conduction_band_in_HSE06_eV": 2.61}, {"transition": "(+3/-2)", "above_valence_band_eV": {"HSE06": 2.95, "PBE0": 3.34, "r2SCAN": 2.2, "r2SCAN_in_the_large_cell": 2.21}, "below_conduction_band_in_HSE06_eV": 2.26}], "levels_of_metastable_charges_between": [{"transition": "(+6/+5)", "above_valence_band_eV": {"HSE06": 3.04, "PBE0": 3.4, "r2SCAN": 2.19, "r2SCAN_in_the_large_cell": 2.17}, "below_conduction_band_in_HSE06_eV": 2.17}, {"transition": "(+5/+4)", "above_valence_band_eV": {"HSE06": 1.91, "PBE0": 2.28, "r2SCAN": 1.02, "r2SCAN_in_the_large_cell": 1.08}, "below_conduction_band_in_HSE06_eV": 3.3}, {"transition": "(+3/+2)", "above_valence_band_eV": {"HSE06": 3.04, "PBE0": 3.44, "r2SCAN": 2.27, "r2SCAN_in_the_large_cell": 2.24}, "below_conduction_band_in_HSE06_eV": 2.17}, {"transition": "(+2/+1)", "above_valence_band_eV": {"HSE06": 2.88, "PBE0": 3.27, "r2SCAN": 2.08, "r2SCAN_in_the_large_cell": 2.09}, "below_conduction_band_in_HSE06_eV": 2.32}, {"transition": "(+1/0)", "above_valence_band_eV": {"HSE06": 3.0, "PBE0": 3.4, "r2SCAN": 2.45, "r2SCAN_in_the_large_cell": 2.46}, "below_conduction_band_in_HSE06_eV": 2.2}, {"transition": "(0/-1)", "above_valence_band_eV": {"HSE06": 3.06, "PBE0": 3.43, "r2SCAN": 2.12, "r2SCAN_in_the_large_cell": 2.12}, "below_conduction_band_in_HSE06_eV": 2.15}, {"transition": "(-1/-2)", "above_valence_band_eV": {"HSE06": 2.76, "PBE0": 3.15, "r2SCAN": 2.1, "r2SCAN_in_the_large_cell": 2.12}, "below_conduction_band_in_HSE06_eV": 2.45}], "states": [{"method": "HSE06", "charge": 6, "stable_for_fermi_levels_eV": [0.0, 2.47], "net_spin_μB": 0, "structure": "One C lies between the sites, with 3 O at 1.27 Å and 3 Zr at 2.53 to 2.88 Å. A 3-fold site of O is empty, 2.43 Å from the C.", "energy_eV": {"HSE06": 306.099}, "of_which_Kumagai_Oba_correction_eV": 2.822, "nearest_atoms": ["C 0.05 -0.55 1.08", "O 0.26 -1.23 0.04", "O -0.31 0.68 1.05", "O 0.09 -1.12 2.22", "O -2.01 0.94 -1.86", "Zr -0.82 -0.23 -3.12", "Zr -1.39 2.28 -0.34", "Zr 2.09 -0.54 -0.93", "O 0.92 -1.20 -2.48", "Zr -2.06 -0.09 2.41", "O -2.38 -1.56 0.88", "O 0.46 2.97 -0.04", "O 0.40 1.30 -3.66", "O 2.41 0.91 0.57", "Zr 1.40 -2.96 1.87", "O 2.76 -1.68 0.77", "O -1.88 -1.72 -1.78"], "next_state_found": {"method": "HSE06", "higher_by_eV": {"HSE06": 0.31}, "net_spin_μB": 0, "structure": "One C lies between the sites, with 4 O at 1.37 to 1.43 Å and 3 Zr at 2.62 to 2.75 Å. A 3-fold site of O is empty, 2.56 Å from the C. Of the host's other atoms, these have drawn apart: Zr–O from 2.16 to 2.87 Å, Zr–O from 2.16 to 2.99 Å and Zr–O from 2.17 to 3.06 Å."}}, {"method": "HSE06", "charge": 5, "stable_for_fermi_levels_eV": null, "net_spin_μB": 1, "structure": "One C lies between the sites, with 3 O at 1.35 Å and 3 Zr at 2.60 to 2.74 Å. A 3-fold site of O is empty, 2.48 Å from the C. Its largest moments, in μB, are 0.55 on C and 0.10 on O.", "energy_eV": {"HSE06": 309.137}, "of_which_Kumagai_Oba_correction_eV": 1.981}, {"method": "HSE06", "charge": 4, "stable_for_fermi_levels_eV": [2.47, 2.59], "net_spin_μB": 0, "structure": "One O lies between the sites, with 1 C at 1.28 Å, 6 O at 2.22 to 2.87 Å and 3 Zr at 2.29 to 2.89 Å. One C lies between the sites, with 2 O at 1.28 to 1.30 Å and 4 Zr at 2.54 to 2.84 Å. A 3-fold site of O is empty, 1.03 Å from the O and 2.28 Å from the C. A 3-fold site of O is empty, 2.07 Å from the O and 1.16 Å from the C. The two empty sites are 2.85 Å apart. Those two atoms are 1.28 Å apart. Of the host's other atoms, these have drawn apart: Zr–O from 2.16 to 3.02 Å.", "energy_eV": {"HSE06": 311.047}, "of_which_Kumagai_Oba_correction_eV": 1.22, "nearest_atoms": ["O -0.21 0.60 -0.02", "C -0.09 -0.47 0.68", "O -0.01 -0.36 1.97", "Zr -1.41 -2.53 -0.15", "Zr -1.39 2.88 0.01", "O -2.18 1.68 -1.67", "Zr 1.28 -2.23 2.09", "Zr -0.91 0.47 -2.82", "Zr 1.95 0.19 -0.67", "O 2.63 -0.96 0.99", "O -2.45 -0.88 1.09", "O 0.82 -0.56 -2.24", "O -0.51 -3.06 1.74", "O -0.70 2.28 1.93", "O 0.46 3.68 0.09", "O 0.33 2.01 -3.37", "O -0.07 -3.85 -0.86", "O -1.97 -1.03 -1.54", "Zr -1.92 0.69 2.52", "O 2.33 1.62 0.85", "O 2.27 -3.60 0.87"], "next_state_found": {"method": "HSE06", "higher_by_eV": {"HSE06": 0.03}, "net_spin_μB": 0, "structure": "One C lies between the sites, with 2 O at 1.29 to 1.31 Å and 2 Zr at 2.39 to 2.66 Å. A 3-fold site of O is empty, 2.19 Å from the C."}}, {"method": "HSE06", "charge": 3, "stable_for_fermi_levels_eV": [2.59, 2.95], "net_spin_μB": 1, "structure": "One C lies between the sites, with 2 O at 1.37 to 1.38 Å and 3 Zr at 2.32 to 2.64 Å. A 3-fold site of O is empty, 1.05 Å from the C. Of the host's other atoms, these have drawn apart: Zr–O from 2.16 to 3.12 Å. Its largest moments, in μB, are 0.50 on C, 0.11 on O, 0.11 on Zr and 0.10 on O.", "energy_eV": {"HSE06": 313.64}, "of_which_Kumagai_Oba_correction_eV": 0.691, "nearest_atoms": ["C -0.24 0.43 0.17", "O -0.19 0.58 1.54", "O -0.43 1.59 -0.54", "Zr -1.58 -1.55 -0.48", "Zr 1.10 -1.23 1.73", "Zr 1.69 1.10 -0.93", "O -0.69 -2.11 1.40", "O 2.53 -0.01 0.69", "O -2.70 0.05 0.76", "O 0.65 0.37 -2.63", "O -0.25 -2.91 -1.20", "O -2.19 -0.08 -1.89", "Zr -2.06 1.59 2.13", "O 2.08 -2.63 0.52"], "next_state_found": {"method": "HSE06", "higher_by_eV": {"HSE06": 0.14}, "net_spin_μB": 1, "structure": "One C lies between the sites, with 2 O at 1.37 to 1.39 Å and 2 Zr at 2.33 to 2.40 Å. A 3-fold site of O is empty, 1.12 Å from the C. Its largest moments, in μB, are 0.56 on C."}}, {"method": "HSE06", "charge": 2, "stable_for_fermi_levels_eV": null, "net_spin_μB": 2, "structure": "One C lies 0.99 Å from a 3-fold site of O, with 1 O at 1.31 Å and 3 Zr at 2.37 to 2.45 Å. Of the host's other atoms, these have drawn apart: Zr–O from 2.16 to 2.93 Å. Its largest moments, in μB, are 1.18 on C and 0.27 on O.", "energy_eV": {"HSE06": 316.675}, "of_which_Kumagai_Oba_correction_eV": 0.326}, {"method": "HSE06", "charge": 1, "stable_for_fermi_levels_eV": null, "net_spin_μB": 1, "structure": "One C lies 0.90 Å from a 3-fold site of O, with 1 O at 1.38 Å and 3 Zr at 2.28 to 2.50 Å. Its largest moments, in μB, are 0.61 on C, 0.12 on O and 0.10 on Zr.", "energy_eV": {"HSE06": 319.559}, "of_which_Kumagai_Oba_correction_eV": 0.088}, {"method": "HSE06", "charge": 0, "stable_for_fermi_levels_eV": null, "net_spin_μB": 0, "structure": "One C lies 0.35 Å from a 4-fold site of O, with 1 O at 1.51 Å and 4 Zr at 2.13 to 2.30 Å. Of the host's other atoms, these have drawn together: O–Zr from 3.61 to 2.71 Å. Of the host's other atoms, these have drawn apart: O–Zr from 2.07 to 2.89 Å.", "energy_eV": {"HSE06": 322.563}, "of_which_Kumagai_Oba_correction_eV": 0}, {"method": "HSE06", "charge": -1, "stable_for_fermi_levels_eV": null, "net_spin_μB": 1, "structure": "One C lies on a 4-fold site of O, with 4 Zr at 2.17 to 2.28 Å and 4 O at 2.68 to 2.69 Å. Its largest moments, in μB, are 0.69 on C and 0.10 on Zr.", "energy_eV": {"HSE06": 325.62}, "of_which_Kumagai_Oba_correction_eV": 0.075}, {"method": "HSE06", "charge": -2, "stable_for_fermi_levels_eV": [2.95, 5.21], "net_spin_μB": 0, "structure": "One C lies on a 4-fold site of O, with 4 Zr at 2.11 to 2.16 Å and 3 O at 2.64 to 2.73 Å.", "energy_eV": {"HSE06": 328.375}, "of_which_Kumagai_Oba_correction_eV": 0.302, "nearest_atoms": ["C 0.00 0.00 0.00", "Zr -1.53 -1.08 0.98", "Zr 0.63 1.45 1.40", "Zr 1.04 -1.49 -1.14", "Zr -1.10 1.01 -1.57", "O -2.46 -0.40 -0.87", "O -0.50 2.65 -0.22", "O 0.45 -0.08 -2.70", "O -0.46 -0.07 2.73", "O -0.48 -2.77 -0.19", "O 2.42 0.37 1.76"]}], "search": {"charges_tried": [-4, -3, -2, -1, 0, 1, 2, 3, 4, 5, 6, 7, 8], "r2SCAN_relaxations_in_the_small_cell": 866, "r2SCAN_relaxations_in_the_main_cell": 71, "HSE06_relaxations": 36}, "host_crystal": {"lattice": "relaxed in r²SCAN", "primitive_cell_Å": ["5.1540 0.0000 -0.0098", "0.0000 5.2256 0.0000", "-0.8618 0.0000 5.2606"], "atoms_Å": ["Zr 0.9036 0.2201 1.5249", "Zr 3.3885 5.0055 3.7259", "Zr 3.8195 2.8328 1.0956", "Zr 0.4727 2.3927 4.1552", "O -0.1904 3.8812 2.7459", "O 4.4826 1.3444 2.5049", "O 4.0516 1.2684 5.1352", "O 0.2405 3.9572 0.1156", "O 1.6574 0.8734 3.4432", "O 2.6348 4.3522 1.8076", "O 2.2039 3.4861 4.4379", "O 2.0883 1.7394 0.8129"], "static_permittivity_in_r2SCAN_xx_yy_zz": [22.5, 21.0, 16.8], "supercells": {"small": {"atoms": 72, "nearest_image_Å": 9.6}, "main": {"atoms": 144, "nearest_image_Å": 12.5, "matrix": [[-1, -2, -1], [1, -2, 1], [-2, 1, 1]], "k_point": [0.23, -0.23, 0.208]}, "large": {"atoms": 288, "nearest_image_Å": 16}}}, "notes_on_the_results": {"notes_with_values_in_HSE06_unless_they_name_another_method": ["C_O(+6) has a charge correction of 2.8 eV, so its energy is less sure.", "C_O(+6) fits a point charge poorly, so its correction may be off by 0.2 eV, by a rough estimate.", "C_O(+4) has more of the host's atoms off their sites than at -2, so its further carriers may be held by the rearranged host as much as by the defect.", "In HSE06 the host traps a hole by itself, 0.17 eV from the band's edge, so a further one that a defect holds no more than 0.05 eV deeper isn't counted."]}, "run_times": ["search of many r²SCAN relaxations, four at a time, in the small cell, 13 runs (72 atoms): 653 to 2,159 s each on 16 vCPUs (AMD EPYC).", "r²SCAN relaxation, in the main cell, 72 runs: 39 to 341 s each on 8 vCPUs (AMD EPYC).", "HSE06 band edges, in the primitive cell (12 atoms): 15 s on 32 vCPUs (AMD EPYC).", "r²SCAN band edges, in the primitive cell, 2 runs (12 atoms): 4 to 33 s each on 32 vCPUs (AMD EPYC).", "HSE06 relaxation, in the main cell, 37 runs: 6 to 24 s each on one H100.", "r²SCAN relaxation, in the large cell, 10 runs: 4 to 11 s each on one H100.", "PBE0 relaxation, in the main cell, 10 runs: 6 to 12 s each on one H100.", "PBE0 band edges, in the primitive cell (12 atoms): 13 s on 32 vCPUs (AMD EPYC)."]}